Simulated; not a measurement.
{"formula": "Sc3RuPd2Ge3", "space_group": "Amm2", "property": "optical response and colour of a metal", "method": {"name": "r²SCAN", "program": "dft", "known_error": "In our tests on 21 metals, its reflectance near 633 nm missed the measured one by 4 percentage points in the median, but by 19 to 28 in copper, TiN and AuAl₂, and in an earlier test by 38 in VN."}, "notes": ["The spectrum is that of independent particles, without local fields or spin–orbit coupling. The free electrons' damping isn't calculated, but taken as 0.1 eV. The transitions between bands are smeared by 0.1 eV, and their lifetimes, which would smooth peaks and dips, are left out.", "A reflectance is a flat surface's at normal incidence, and the colour is that of its mirror reflection in daylight. They and ε are means over polarisations. The film is free-standing and has that mean ε, and the sunlight is AM1.5G. The sphere is far smaller than the wavelength, and a value for a range is a mean over photon energy.", "The lowest plasmon is taken as the first energy at which ε₁ rises through zero with an ε₂ under 2, or under 5 if that zero is sharp. The strongest peak of energy loss can lie far higher. Over 8 eV ε₁ often grazes zero, so the plasmon can be many eV wide, and another zero could have counted. Its energy hasn't been tested against measurement."], "structure": {"cell": {"a": 3.861, "b": 11.646, "c": 6.735}, "sites": [["Sc", "2a", 0, 0, 0], ["Sc", "4d", 0, 0.2084, 0.3646], ["Ru", "2b", 0.5, 0, 0.3327], ["Pd", "4e", 0.5, 0.124, 0.6997], ["Ge", "2a", 0, 0, 0.5666], ["Ge", "4e", 0.5, 0.1647, 0.0772]], "relaxed_in": "r²SCAN", "starting_structure": "a calculated one from the Open Quantum Materials Database"}, "values": {"unscreened_plasma_energy_of_free_electrons_eV": 3.58, "least_unscreened_plasma_energy_over_polarisations_eV": 1.83, "polarisation_of_plasmon_and_onset": "along a", "lowest_plasmon_eV": 16.56, "interband_onset_eV": null, "reflectance_percent": {"450 nm": 46, "550 nm": 46, "633 nm": 50, "650 nm": 50}, "permittivity_at_633_nm": {"ε1": 4.8, "ε2": 18}, "interband_ε2": {"0.5 eV": 50, "0.75 eV": 28, "1 eV": 23, "1.25 eV": 16, "1.5 eV": 15, "2 eV": 18, "3 eV": 14, "5 eV": 8.8}, "colour_CIELAB": {"L*": 74, "a*": 2, "b*": 1, "C*": 2}, "sunlight_absorbed_by_an_opaque_piece_percent": 47, "daylight_through_a_10_nm_film_percent": 27, "width_of_hyperbolic_range_eV": 0.0, "absorption_of_a_small_sphere_in_water_um2_per_um3": {"400 to 700 nm": 15, "700 to 1350 nm": 6.1}, "mean_interband_ε2_from_800_to_2500_nm": 24}, "ground_state": {"method": "r²SCAN", "program": "dft", "energy_above_hull_meV_per_atom": 9, "magnetic_order": "none"}, "notes_on_the_results": {"notes": ["The free electrons' plasma energy is 3.58 eV (5.2 along a, 2.8 along b and 1.8 along c). The plasmon is given for light polarised along a, where the crystal conducts best. That polarisation's ε₁ first rises through zero at 2.22 eV, but with an ε₂ of 9.9 that is too damped to count as a plasmon. The lowest zero that is sharp, or has little loss, is the plasmon at 16.56 eV.", "Up to 8 eV, the mean ε₂ of the transitions between bands has a local peak of 18 at 1.9 eV. For light polarised along a, the ε₂ of the transitions between bands is already over 1 at 0.3 eV, the lowest energy that is looked at, so no onset is given. A clear window, in which it stays under 1 just above the plasmon, is looked for only where the plasmon lies under 5 eV.", "At 633 nm, by axis, ε is −2.1 + 12i along a, 5.8 + 20i along b and 11 + 23i along c. Depending on the polarisation, it reflects 49% along a, 50% along b and 51% along c, a contrast of 2 points.", "The absorption of a small sphere of it in water has no strong, clear peak between 0.5 and 5 eV, but rises to 51 μm² per μm³ by 5 eV. The sphere's plasmon needs ε₁ near −3.5 and a small ε₂.", "From 0.31 eV to 2.21 eV, ε₁ is negative for one polarisation and positive for another, and that is the widest of several such stretches. But to count as hyperbolic it has to be larger in size than ε₂ in both, and no such range is 0.05 eV wide. Within that stretch it comes nearest at 0.72 eV, where ε is −66 + 41i along a, 1.0 + 31i along b and 23 + 24i along c."]}, "run_times": {"this_property": ["r²SCAN single point with independent-particle optics (9 atoms, 384 k-points, 96-point k-mesh for the optics, 142 bands, k·p interpolation between the k-points): 81 s on 4 vCPUs (AMD EPYC)."]}}